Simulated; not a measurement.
{"formula": "HgIn2Se3S", "space_group": "P1", "property": "band gap", "method": {"name": "HSE06, without phonons or spin–orbit coupling, but for the values that name the coupling", "program": "dft", "known_error": "In our tests on 150 semiconductors to which it gave 1 to 4 eV, HSE06 missed the measured gap by 0.3 eV on average, and was up to about 1 eV too narrow in ionic ones."}, "notes": ["The change that spin–orbit coupling makes to the gap is from HSE06 made self-consistent with it.", "In our tests on 16 gaps under 4 eV, HSE06 with the coupling was 0.2 eV narrower than measured on average, and it can be 1 eV narrower in an ionic crystal."], "values": {"band_gap_eV": 1.57, "gap_type": "direct", "valence_top_at": "Γ", "conduction_bottom_at": "Γ", "least_direct_gap_eV": 1.57, "band_gap_with_spin_orbit_eV": 1.46, "least_direct_gap_with_spin_orbit_eV": 1.46}, "structure": {"cell": {"a": 5.815, "b": 5.837, "c": 7.047, "alpha": 65.5, "beta": 65.67, "gamma": 89.54}, "sites": [["Hg", "1a", 0, 0, 0], ["In", "1a", 0.2484, 0.7509, 0.5065], ["In", "1a", 0.4924, 0.5039, 1.0007], ["Se", "1a", 0.0859, 0.1399, 0.2827], ["Se", "1a", 0.6266, 0.5799, 0.2812], ["Se", "1a", 0.8568, 0.3732, 0.7209], ["S", "1a", 0.3952, 0.8861, 0.7366]], "relaxed_in": "r²SCAN+rVV10", "starting_structure": "a calculated one from the Open Quantum Materials Database"}, "ground_state": {"method": "r²SCAN+rVV10", "program": "dft", "energy_above_hull_meV_per_atom": 16, "band_gap_eV": 1.1, "band_gap_with_spin_orbit_eV": 1.01, "magnetic_order": "none"}, "run_times": {"this_property": ["HSE06 single point with band energies (7 atoms, 100 k-points, bands at 4 k-points): 45 s on 16 vCPUs (Intel Xeon).", "HSE06 single point (7 atoms, 3×3×3 k-mesh): 12 s on 16 vCPUs (Intel Xeon).", "HSE06+SOC single point (7 atoms, 3×3×3 k-mesh): 83 s on 16 vCPUs (Intel Xeon).", "Together these used 37 vCPU-minutes."]}}